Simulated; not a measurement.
{"formula": "MnFe3", "space_group": "Imm2", "property": "orbital make-up of the electronic states", "method": {"name": "r²SCAN, with Löwdin's projections of the states", "program": "our DFT code", "known_error": "In our tests on 61 crystals, our DFT code and VASP agreed within 0.05 eV on a centre and 1 point on a share nine times in ten, but another choice of orbitals often changes a share by 10 to 60% of itself, and typically moves a centre by 0.1 eV, or by 0.3 for an early metal's d and 0.7 for a metal's p."}, "notes": ["Our DFT code projects the states on free atoms' orbitals, made orthogonal by Löwdin's method, and our own script averages over energy, so counts and shares are approximate.", "A shell's centre is the mean energy of the middle 80% of its filled states, over all its element's atoms, and its marks are the means around their 10% and 90% points. Its count includes its share of the bonds, so a formally empty shell has one too.", "Energies are from the Fermi level, and states are counted down to −12 eV. A shell may have gaps between its marks, so its centre is a mean and needn't be a level. Weight in a distant band can pull a mark far out, and the centre too.", "Densities of states are of both spins, and are converged to about 5%, except beside narrow peaks and in dips. Those at the Fermi level are averaged over about 0.1 eV, so beside a steep edge they take in its tail.", "The rest of the states lies in shells that aren't named, such as most elements' outer s, or in no orbital, as between the atoms. Most metals' empty p shells aren't projected on, so their neighbours' counts and shares take in part of that weight.", "The remaining notes are on the crystal's structure and ground state.", "r²SCAN puts the magnetic metals Cr, Fe and Co too low in energy beside many of their compounds, so one that has been made can seem unstable, most of all where that element is among its competing phases.", "r²SCAN can give a metal moments that are too large, or that the real one lacks, and can choose the wrong order."], "caution": "The crystal's structure or ground state is in some doubt; see the notes after the results.", "values": {"filled_shells": {"Mn 3d": {"electrons_per_atom": 5.7, "centre_eV": -2.41, "lower_mark_eV": -4.5, "upper_mark_eV": -1.0}, "Fe 3d": {"electrons_per_atom": 6.7, "centre_eV": -2.68, "lower_mark_eV": -4.6, "upper_mark_eV": -0.9}}, "states_at_the_fermi_level_per_eV_per_atom": 0.62, "mean_states_per_eV_per_atom_in_ranges_from_the_fermi_level": {"−1.5 to 0 eV": 1.13, "−0.3 to 0 eV": 0.65, "0 to 0.3 eV": 0.62, "0 to 1.5 eV": 0.86}, "shares_at_the_fermi_level_percent": {"Fe 3d": 69, "Mn 3d": 13, "the rest": 19}, "states_at_the_fermi_level_per_eV_per_atom_of_its_element": {"Mn 3d": 0.31, "Fe 3d": 0.57}}, "structure": {"cell": {"a": 2.493, "b": 8.618, "c": 4.78}, "sites": [["Mn", "2a", 0, 0, 0], ["Fe", "2b", 0, 0.5, -0.0113], ["Fe", "4d", 0, 0.2489, 0.7126]], "relaxed_in": "r²SCAN", "starting_structure": "a calculated one from the Alexandria database"}, "ground_state": {"method": "r²SCAN", "program": "our DFT code", "energy_above_hull_meV_per_atom": 157, "magnetic_order": "ferromagnetic"}, "notes_on_the_results": {"notes": ["Within 1.5 eV of the Fermi level the density of states, per eV and atom and averaged over about 0.1 eV, is highest (2.17) at −1.45 eV. Within 1.5 eV of the Fermi level it is lowest (0.60) at +0.20 eV.", "The remaining notes are on the crystal's structure and ground state.", "Another structure of this formula, one from the Materials Project in space group P4/mmm, lies 78 meV per atom below the crystal."]}, "run_times": {"this_property": ["Our DFT code, r²SCAN single point with density of states (4 atoms, 15×15×15 k-mesh, 27×27×27 k-mesh for the density of states, spin-polarised): 76 s on 16 vCPUs (AMD EPYC)."]}}